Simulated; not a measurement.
{"formula": "Sr5CaAl2O8F2", "space_group": "Fmm2", "property": "infrared spectrum", "method": {"name": "r²SCAN, from the harmonic vibrations at Γ and the Born charges", "program": "dft", "known_error": "In our tests of r²SCAN on 200 measured infrared and Raman lines of 41 crystals, half of the frequencies were within 1.6% and nine in ten within 7%, soft ones worst, but no intensity was compared with a measurement."}, "notes": ["By symmetry, the optical modes are 9A2, seen in Raman spectra alone; and 15A1 + 13B1 + 14B2, seen in both Raman and infrared spectra.", "Only a few kinds of bond are examined in naming a mode's motion, so it may also stretch others.", "The lines are at their harmonic, transverse frequencies. Stability away from Γ wasn't calculated. Intensities are areas, averaged over directions and for a mole of the formula as it's written. A relative one has the largest as 100, and is null where symmetry forbids the line. Brackets give the direction of the field that is absorbed. Only the main shares of the kinetic energy are given.", "The remaining notes are on the crystal's structure and ground state.", "The gap in r²SCAN is typically 20 to 30% too narrow, by our tests."], "caution": "Some of these results are doubtful; see the notes after them.", "values": {"infrared_active_lines": 42, "strongest_line_cm-1": 756, "its_intensity_km_per_mol": 1473, "total_intensity_km_per_mol": 9876, "highest_polar_longitudinal_frequency_cm-1": 832, "lines": [{"frequency_cm-1": 82, "symmetry": "A2", "relative_intensity": null, "raman_active": true, "kinetic_energy": "Sr 89%"}, {"frequency_cm-1": 82, "symmetry": "B1 (∥ a)", "relative_intensity": 0, "raman_active": true, "kinetic_energy": "Sr 81%, O 18%"}, {"frequency_cm-1": 83, "symmetry": "B2 (∥ b)", "relative_intensity": 1, "raman_active": true, "kinetic_energy": "Sr 93%"}, {"frequency_cm-1": 97, "symmetry": "B1 (∥ a)", "relative_intensity": 14, "raman_active": true, "kinetic_energy": "Sr 88%"}, {"frequency_cm-1": 106, "symmetry": "A1 (∥ c)", "relative_intensity": 16, "raman_active": true, "kinetic_energy": "Sr 85%"}, {"frequency_cm-1": 115, "symmetry": "B2 (∥ b)", "relative_intensity": 29, "raman_active": true, "kinetic_energy": "Sr 62%, F 25%"}, {"frequency_cm-1": 122, "symmetry": "B1 (∥ a)", "relative_intensity": 3, "raman_active": true, "kinetic_energy": "Sr 40%, O 31%, Ca 28%"}, {"frequency_cm-1": 123, "symmetry": "A2", "relative_intensity": null, "raman_active": true, "kinetic_energy": "Sr 70%, O 18%"}, {"frequency_cm-1": 135, "symmetry": "B2 (∥ b)", "relative_intensity": 0, "raman_active": true, "kinetic_energy": "Sr 71%"}, {"frequency_cm-1": 135, "symmetry": "A2", "relative_intensity": null, "raman_active": true, "kinetic_energy": "O 76%", "motion": "turns AlO₄ groups"}, {"frequency_cm-1": 145, "symmetry": "B1 (∥ a)", "relative_intensity": 4, "raman_active": true, "kinetic_energy": "Sr 66%, O 32%"}, {"frequency_cm-1": 148, "symmetry": "A2", "relative_intensity": null, "raman_active": true, "kinetic_energy": "F 73%, O 26%"}, {"frequency_cm-1": 156, "symmetry": "B2 (∥ b)", "relative_intensity": 0, "raman_active": true, "kinetic_energy": "Ca 55%, Sr 25%"}, {"frequency_cm-1": 172, "symmetry": "A1 (∥ c)", "relative_intensity": 22, "raman_active": true, "kinetic_energy": "Sr 61%, O 22%"}, {"frequency_cm-1": 178, "symmetry": "B2 (∥ b)", "relative_intensity": 7, "raman_active": true, "kinetic_energy": "O 57%, Sr 35%"}, {"frequency_cm-1": 182, "symmetry": "A1 (∥ c)", "relative_intensity": 44, "raman_active": true, "kinetic_energy": "Sr 61%, O 27%"}, {"frequency_cm-1": 188, "symmetry": "A1 (∥ c)", "relative_intensity": 0, "raman_active": true, "kinetic_energy": "Sr 81%"}, {"frequency_cm-1": 188, "symmetry": "B1 (∥ a)", "relative_intensity": 10, "raman_active": true, "kinetic_energy": "Sr 58%, O 35%"}, {"frequency_cm-1": 194, "symmetry": "B1 (∥ a)", "relative_intensity": 66, "raman_active": true, "kinetic_energy": "O 47%, Sr 33%"}, {"frequency_cm-1": 200, "symmetry": "A2", "relative_intensity": null, "raman_active": true, "kinetic_energy": "O 75%, Sr 20%"}, {"frequency_cm-1": 200, "symmetry": "B1 (∥ a)", "relative_intensity": 10, "raman_active": true, "kinetic_energy": "O 45%, Sr 34%, Ca 20%"}, {"frequency_cm-1": 207, "symmetry": "B2 (∥ b)", "relative_intensity": 0, "raman_active": true, "kinetic_energy": "F 59%"}, {"frequency_cm-1": 217, "symmetry": "A1 (∥ c)", "relative_intensity": 9, "raman_active": true, "kinetic_energy": "O 77%", "motion": "turns AlO₄ groups"}, {"frequency_cm-1": 234, "symmetry": "A2", "relative_intensity": null, "raman_active": true, "kinetic_energy": "O 80%, Al 15%", "motion": "turns AlO₄ groups"}, {"frequency_cm-1": 239, "symmetry": "B2 (∥ b)", "relative_intensity": 86, "raman_active": true, "kinetic_energy": "O 53%, Sr 32%"}, {"frequency_cm-1": 240, "symmetry": "A1 (∥ c)", "relative_intensity": 14, "raman_active": true, "kinetic_energy": "Ca 60%, O 21%"}, {"frequency_cm-1": 254, "symmetry": "B1 (∥ a)", "relative_intensity": 0, "raman_active": true, "kinetic_energy": "O 96%", "motion": "bends AlO₄ groups"}, {"frequency_cm-1": 258, "symmetry": "B2 (∥ b)", "relative_intensity": 3, "raman_active": true, "kinetic_energy": "O 83%", "motion": "turns AlO₄ groups"}, {"frequency_cm-1": 273, "symmetry": "B1 (∥ a)", "relative_intensity": 6, "raman_active": true, "kinetic_energy": "F 39%, Ca 27%, O 18%"}, {"frequency_cm-1": 274, "symmetry": "A1 (∥ c)", "relative_intensity": 0, "raman_active": true, "kinetic_energy": "F 87%"}, {"frequency_cm-1": 280, "symmetry": "B1 (∥ a)", "relative_intensity": 0, "raman_active": true, "kinetic_energy": "F 42%, O 26%, Sr 17%"}, {"frequency_cm-1": 299, "symmetry": "A1 (∥ c)", "relative_intensity": 0, "raman_active": true, "kinetic_energy": "O 63%, Al 18%, Sr 15%", "motion": "shifts AlO₄ groups"}, {"frequency_cm-1": 318, "symmetry": "B2 (∥ b)", "relative_intensity": 2, "raman_active": true, "kinetic_energy": "O 98%", "motion": "bends AlO₄ groups"}, {"frequency_cm-1": 333, "symmetry": "B1 (∥ a)", "relative_intensity": 2, "raman_active": true, "kinetic_energy": "F 87%"}, {"frequency_cm-1": 334, "symmetry": "A1 (∥ c)", "relative_intensity": 16, "raman_active": true, "kinetic_energy": "F 86%"}, {"frequency_cm-1": 357, "symmetry": "A2", "relative_intensity": null, "raman_active": true, "kinetic_energy": "O 86%", "motion": "bends AlO₄ groups"}, {"frequency_cm-1": 421, "symmetry": "A1 (∥ c)", "relative_intensity": 5, "raman_active": true, "kinetic_energy": "O 78%, Al 18%", "motion": "bends AlO₄ groups"}, {"frequency_cm-1": 434, "symmetry": "A1 (∥ c)", "relative_intensity": 15, "raman_active": true, "kinetic_energy": "O 75%, Al 22%", "motion": "bends AlO₄ groups"}, {"frequency_cm-1": 435, "symmetry": "A2", "relative_intensity": null, "raman_active": true, "kinetic_energy": "O 71%, Al 23%", "motion": "bends AlO₄ groups"}, {"frequency_cm-1": 438, "symmetry": "B1 (∥ a)", "relative_intensity": 19, "raman_active": true, "kinetic_energy": "O 53%, Al 38%", "motion": "bends AlO₄ groups"}, {"frequency_cm-1": 439, "symmetry": "B2 (∥ b)", "relative_intensity": 0, "raman_active": true, "kinetic_energy": "O 75%, Al 17%", "motion": "bends AlO₄ groups"}, {"frequency_cm-1": 455, "symmetry": "B2 (∥ b)", "relative_intensity": 6, "raman_active": true, "kinetic_energy": "O 60%, Al 34%", "motion": "bends AlO₄ groups"}, {"frequency_cm-1": 500, "symmetry": "A1 (∥ c)", "relative_intensity": 0, "raman_active": true, "kinetic_energy": "O 67%, Al 28%", "motion": "bends AlO₄ groups"}, {"frequency_cm-1": 675, "symmetry": "B2 (∥ b)", "relative_intensity": 5, "raman_active": true, "kinetic_energy": "O 67%, Al 33%", "motion": "stretches Al–O antisymmetrically"}, {"frequency_cm-1": 679, "symmetry": "A1 (∥ c)", "relative_intensity": 35, "raman_active": true, "kinetic_energy": "O 81%, Al 18%", "motion": "stretches Al–O"}, {"frequency_cm-1": 709, "symmetry": "B2 (∥ b)", "relative_intensity": 0, "raman_active": true, "kinetic_energy": "O 87%", "motion": "stretches Al–O"}, {"frequency_cm-1": 713, "symmetry": "A1 (∥ c)", "relative_intensity": 37, "raman_active": true, "kinetic_energy": "O 83%, Al 16%", "motion": "stretches Al–O"}, {"frequency_cm-1": 713, "symmetry": "A2", "relative_intensity": null, "raman_active": true, "kinetic_energy": "O 57%, Al 43%", "motion": "stretches Al–O antisymmetrically"}, {"frequency_cm-1": 724, "symmetry": "B1 (∥ a)", "relative_intensity": 79, "raman_active": true, "kinetic_energy": "O 65%, Al 34%", "motion": "stretches Al–O antisymmetrically"}, {"frequency_cm-1": 756, "symmetry": "B2 (∥ b)", "relative_intensity": 100, "raman_active": true, "kinetic_energy": "O 55%, Al 45%", "motion": "stretches Al–O antisymmetrically"}, {"frequency_cm-1": 757, "symmetry": "A1 (∥ c)", "relative_intensity": 4, "raman_active": true, "kinetic_energy": "O 60%, Al 40%", "motion": "stretches Al–O antisymmetrically"}]}, "structure": {"cell": {"a": 9.514, "b": 11.077, "c": 9.41}, "sites": [["Sr", "4a", 0, 0, 0], ["Sr", "8b", 0.25, 0.25, 0.0903], ["Sr", "8d", 0.1678, 0, 0.3359], ["Ca", "4a", 0, 0, 0.6623], ["Al", "8c", 0, 0.2497, 0.3366], ["O", "8c", 0, 0.1471, 0.4831], ["O", "8c", 0, 0.1466, 0.1934], ["O", "16e", 0.1418, 0.1473, 0.8327], ["F", "8d", 0.2441, 0, 0.5872]], "relaxed_in": "r²SCAN", "starting_structure": "a calculated one from the Materials Project"}, "ground_state": {"method": "r²SCAN", "program": "dft", "energy_above_hull_meV_per_atom": 9, "magnetic_order": "none"}, "notes_on_the_results": {"notes": ["The second strongest line, at 239 cm⁻¹, is 86% as strong as the strongest, so a small error could make them change places.", "The Born charges, as means over directions and each element's atoms, are 2.45 for Sr, 2.42 for Ca, 2.43 for Al, −2.10 for O and −1.36 for F."]}, "run_times": {"this_property": ["r²SCAN DFPT Γ-point phonons, permittivity and Born charges with their ground state (18 atoms, 36 k-points, further k-points of its own for the field's response): 35 s on 16 vCPUs (AMD EPYC)."]}}